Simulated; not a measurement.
{"what": "the Si 2p and O 1s XPS lines at a defect", "defect": "a vacancy of O", "place": "4.1 Å into the amorphous SiO₂ from interface 2, the N face, (000-1), of GaN under SiO₂", "stack": "SiO₂ on the polar faces of GaN", "series": ["XPS lines: the O vacancy in a stack of SiO₂ on the polar faces of GaN, by its depth at interface 2, the N face, (000-1), of GaN under SiO₂"], "model": "The clean cell has 266 atoms and is 11.5 × 11.5 Å in the plane. It repeats 12 Å of GaN and 13 Å of amorphous SiO₂, with no vacuum. In the plane the GaN has r²SCAN's lattice constant (a = 3.184 Å). The film is one small, fully bonded network of about 2.3 g/cm³, which stands in for the glass. Interface 1 has 12 Ga–O bonds to the film. Interface 2 has seven N–Si and four N–Ga bonds to the film, with four Ga atoms in the film beside it. Both faces' bonding was chosen by counting electrons, to fill every bond and to offset the crystal's polarisation. The cell has one threefold Ga atom and three threefold O atoms. The cell is one of 48 networks that were annealed by switching bonds under a model of springs, with six H atoms on chosen sorts of site. The learned potential PET-MAD relaxed the lowest, and r²SCAN chose among eight for a low energy, a clean gap, a small field in the channel and a usual density. The cell was aged until 47 anneals and pushes with PET-MAD proposed nothing that r²SCAN put 0.01 eV lower. r²SCAN then relaxed its atoms and its period. A real interface has many local structures, and this is only one.", "method": "XPS binding energies by ΔSCF in VASP 6.6.1, with plane waves to 420 eV and PAW potentials, in the screened hybrid HSE06, the meta-GGA r²SCAN and the GGA PBEsol, each self-consistent. A binding energy is the total energy with one core electron taken from one atom, less the ground state's, with the atoms held. The valence electrons relax about the hole. The hole is spherical and has no spin, and the other core electrons are frozen, so there are no multiplets, spin–orbit splittings, satellites or widths. The structures were relaxed beforehand in our DFT code's HSE06. The runs have the one k-point (¼, ¼, ¼). The electron leaves the cell, and the hole's periodic images are removed by this study's own solution of Komsa and Pasquarello's model, with the layers' calculated optical permittivities. That leaves a lone hole at its nearest interface, with the thick layer on each side going on for ever, and with any layer of under 8.5 Å between them as it is. No layer has free carriers. The defect has the lowest form that a search found near its site, from starts that were built by rule or proposed by learned potentials. It's named as it was built, and its bonds show what it became. Only a few of the added and near atoms have a hole. Most near ones were picked for a bond to an added atom or for the largest change of their potential in our DFT code, so they aren't typical. Each charge has the spin that a search for lower electronic states found in our DFT code, and keeps it with the hole. Of the charges that stayed at the defect, those given are up to three that HSE06 has lowest as the Fermi level crosses the gap of GaN, with the one at its top, and the neutral one of a bare O vacancy. None under −4 was tried, and those over +4 only for some impurities and added protons. The defect's own images are removed by that model too, with static permittivities, and its cell is lined up with the clean stack at the far atoms. The PAW files are Ga_d, H, N, O and Si_GW. VASP's warning from BRMIX comes once, as a charged cell's run starts from neutral atoms' densities, and is harmless there. Where mixing didn't settle, a run went on by direct minimisation, and any error from FEXCP is that first try's.", "known_errors": "Against measurements, this study's HSE06 values (r²SCAN's at metals) were off on average by 0.32 eV (28.4%) in 55 shifts of atoms at interfaces or defects (with the right sign in 50 of the 51 of 0.3 eV or more), 0.33 eV (12.1%) in 16 shifts between layers (with the right sign in 16 of the 16 of 0.3 eV or more) and 0.42 eV (42% of a typical shift of 1 eV) in 38 lines counted from another element's or from a metal's Fermi level. Our marks are 25% with nine right signs in ten for each of the first two groups, and 0.5 eV for the third. By those, the first misses. Without GeO₂'s values, whose miss led us to change Ge's PAW file, the first group was 0.29 eV (26.6%) off, and the first misses. 49 more measured values have no calculated one. A measured peak's assignment to a bonding is itself often inferred, and some were measured on another shell, as Ga's and Ge's 3d. Of the shifts in the first two groups, Si's 36 were 0.20 eV (10.8%) off; O's 12 were 0.50 eV (32.1%) off. As a test of the frozen core, HSE06's shifts between gas molecules were set against all-electron ΔSCF in PySCF: Si 2p was, on average over 5 shifts, 0.26 eV (12%) too large; O 1s was, on average over 15 shifts, 0.02 eV (1%) off. In r²SCAN, a cell of twice the area moved six shifts in three clean stacks by up to 0.04 eV (4% of a shift of 1 eV), and a 4 × 4 mesh of k-points by up to 0.01. A shift between two layers includes this model's interface dipole. Its error can only be judged from the band offsets, which have the functional's own error too. In our DFT code's HSE06 its barrier for holes from GaN into amorphous SiO₂, at its (0001) face, is 1.16 eV (53%) under the median of 4 laboratories' measurements, which span 1.4 eV. In our DFT code's HSE06 its barrier for holes from GaN into amorphous SiO₂, at its (000-1) face, is 1.60 eV (60%) under the median of 2 laboratories' measurements, which span 1.1 eV. Over this study's defects the size checks average 0.02, 0.03 and 0.07 eV at charges 0, ±1 and ±2 (about 9, 3 and 6% of the initial-state changes), though far-reaching forms have none. At ±3 and ±4, where few have one, the correction for the defect's images averages 0.4 eV (25%). No higher charge has one, so those are the least sure. ", "notes": ["No value is given where a run didn't converge or gave no result. That is so in HSE06 for Si193 in charge +2 and Si183 in charge +2.", "No value is given where the hole pulls an empty level under the filled ones, and draws electrons into it, which sudden photoemission need not do. That is so in r²SCAN and PBEsol for Si193 in charge +2 and Si183 in charge +2, and in PBEsol for O252 in charge +2.", "A hole and its periodic images can pull an empty level under the filled ones, and the lowest state then has electrons in that level, which sudden photoemission need not put there. Where that happened or was likely, or the run didn't settle, the value is instead that of the state which direct minimisation reaches from the ground state's orbitals, with no empty bands, of which VASP warns. That is so in r²SCAN for O252 in charge +2."], "conventions": "A shift is positive where the binding energy is higher, and counts from a layer's mean line in the clean stack: Si 2p and O 1s from that of the amorphous SiO₂. A mean line is that of the layer's regular inner atoms, with their mean initial state and the mean screening of up to three of them. A shift's initial-state part is that of the core's Kohn–Sham level in the ground state, and its final-state part is the rest, which comes from how the hole is screened. Each binding energy is calculated as a difference from the same line in a gas, and put on an absolute scale by the measured Si 2p at 107.3 eV in SiH₄ (as given in Ozaki, arXiv:1607.05544, 2016) and O 1s at 539.9 eV in H₂O (as given in Huang, J. Chem. Theory Comput., 20, 7990, 2024). A shift uses no measured value. The valence edge of GaN is its bulk's, at the layer's middle in the clean stack, in each functional's own bands, and a crystal's includes spin–orbit coupling. Its distance from this cell's last filled level is our DFT code's, with r²SCAN's for PBEsol. A measurement from the Fermi level is higher by that level's height over the edge. An IAO charge is an atom's charge in our DFT code's intrinsic atomic orbitals, in HSE06, without the hole. Atoms keep their numbers in the clean stack. A depth counts from the plane that divides two layers, which an interface's own atoms can lie on either side of. Interface 1 is the Ga face, (0001), of GaN under SiO₂. Interface 2 is the N face, (000-1), of GaN under SiO₂. Added atoms follow the last. A change is an atom's binding energy with the defect, less its own in the clean stack. Places in Å count from the defect's centre, with z across the layers. A size check is what a cell of twice the area, relaxed again, would add to a line's initial-state part, going by the potential at that atom in our DFT code's HSE06. The values don't include it.", "mean_lines_of_the_clean_stack": [{"line": "Si 2p", "layer": "amorphous SiO₂", "inner_atoms": 19, "of_which_a_hole_counts_in_the_mean": 3, "shift_eV": "the zero", "Si 2p binding energy from the valence edge of GaN, eV": {"HSE06": 100.65, "r²SCAN": 101.21, "PBEsol": 101.28}, "standard_deviation_of_their_initial_state_shifts_in_PBEsol_eV": 0.14, "slope_of_the_layer's_initial_state_shifts_along_z_in_PBEsol_eV_per_nm": 0.08, "part of the line that is screening by the other layers, in the continuum model, eV": -0.13}, {"line": "O 1s", "layer": "amorphous SiO₂", "inner_atoms": 36, "of_which_a_hole_counts_in_the_mean": 3, "shift_eV": "the zero", "O 1s binding energy from the valence edge of GaN, eV": {"HSE06": 529.62, "r²SCAN": 530.25, "PBEsol": 530.56}, "standard_deviation_of_their_initial_state_shifts_in_PBEsol_eV": 0.16, "slope_of_the_layer's_initial_state_shifts_along_z_in_PBEsol_eV_per_nm": 0.08, "part of the line that is screening by the other layers, in the continuum model, eV": -0.13}], "the_same_atoms_in_the_clean_stack": [{"atom": "Si193", "place": "5.1 Å into the amorphous SiO₂ from interface 2", "bonds_angstrom": {"O222": 1.609, "O212": 1.61, "O252": 1.618, "O224": 1.626}, "iao_charge": 1.83, "Si 2p shift, eV": {"HSE06": -0.15, "r²SCAN": -0.15, "PBEsol": -0.14}, "parts_of_PBEsol's_shift_eV": {"initial_state": -0.13, "final_state": -0.01}}, {"atom": "Si183", "place": "4.2 Å into the amorphous SiO₂ from interface 2", "bonds_angstrom": {"O212": 1.614, "O210": 1.617, "O249": 1.63, "O236": 1.63}, "iao_charge": 1.84, "Si 2p shift, eV": {"HSE06": -0.12, "r²SCAN": -0.12, "PBEsol": -0.11}, "parts_of_PBEsol's_shift_eV": {"initial_state": 0.01, "final_state": -0.12}}, {"atom": "O252", "place": "4.9 Å into the amorphous SiO₂ from interface 2", "bonds_angstrom": {"Si193": 1.618, "Si202": 1.635}, "bond_angles_degrees": [131], "iao_charge": -0.91, "O 1s shift, eV": {"HSE06": -0.07, "r²SCAN": -0.08, "PBEsol": -0.06}, "parts_of_PBEsol's_shift_eV": {"initial_state": -0.02, "final_state": -0.04}}], "with_the_defect": [{"charge": "+2", "net_spin_moment_mu_B": 0, "Fermi levels at which our DFT code's HSE06 has it lowest of the charges that stayed at the defect, in eV over the valence edge of GaN where that layer comes nearest, in a gap of 3.21 eV": [0.0, 0.95], "place": "4.1 Å into the amorphous SiO₂ from interface 2", "broken_bonds_angstrom": {"Ga136–O153": 2.84}, "atoms_with_a_hole": [{"atom": "Si193", "which": "2.1 Å from the defect's centre", "place": "5.4 Å into the amorphous SiO₂ from interface 2", "bonds_angstrom": {"O222": 1.554, "O252": 1.558, "O224": 1.56}, "bond_angles_degrees": [116, 119, 125], "iao_charge": 1.88, "size_check_eV": -0.04}, {"atom": "Si183", "which": "2.0 Å from the defect's centre", "place": "4.3 Å into the amorphous SiO₂ from interface 2", "bonds_angstrom": {"O249": 1.543, "O210": 1.559, "O236": 1.565}, "bond_angles_degrees": [115, 116, 128], "iao_charge": 1.9, "size_check_eV": -0.26}, {"atom": "O252", "which": "2.3 Å from the defect's centre", "place": "4.7 Å into the amorphous SiO₂ from interface 2", "bonds_angstrom": {"Si193": 1.558, "Si202": 1.705}, "bond_angles_degrees": [144], "iao_charge": -0.86, "O 1s shift, eV": {"HSE06": 2.91, "r²SCAN": 2.88}, "change_eV": {"HSE06": 2.98, "r²SCAN": 2.96}, "size_check_eV": -0.03}], "near_atoms_angstrom": {"Si183": [1.46, -1.35, -0.15], "Si193": [-1.26, 1.1, -1.28], "O252": [-0.39, 2.21, -0.61], "O210": [0.35, -2.18, -0.87], "O236": [2.15, -0.25, -1.02], "O222": [-2.5, 0.55, -0.52], "O249": [1.63, -1.64, 1.35], "O216": [0.23, -0.22, 2.68], "O224": [-0.88, 0.37, -2.6], "Si202": [1.03, 3.14, -0.76], "Si179": [0.7, -1.78, 2.8], "O234": [1.78, 2.25, -1.89], "Si205": [0.25, 1.32, 3.19], "O167": [-1.0, 2.11, 2.62], "Si190": [2.69, 0.94, -2.09], "Si199": [-0.85, -3.14, -1.51], "O158": [3.18, 1.04, 1.36]}, "PBEsol's initial-state changes of the near atoms' lines, with no hole, eV": {"Si183 2p": 2.86, "Si193 2p": 3.21, "O252 1s": 3.06, "O210 1s": 2.77, "O236 1s": 2.81, "O222 1s": 2.81, "O249 1s": 2.24, "O216 1s": 1.05, "O224 1s": 2.94, "Si202 2p": 1.81, "Si179 2p": 1.3, "O234 1s": 1.75, "Si205 2p": 0.77, "O167 1s": 0.62, "Si190 2p": 1.77, "Si199 2p": 1.79, "O158 1s": 0.85}}, {"charge": "0", "net_spin_moment_mu_B": 0, "Fermi levels at which our DFT code's HSE06 has it lowest of the charges that stayed at the defect, in eV over the valence edge of GaN where that layer comes nearest, in a gap of 3.21 eV": [0.96, 3.21], "place": "4.1 Å into the amorphous SiO₂ from interface 2", "new_bonds_angstrom": {"Si183–Si193": 2.36}, "atoms_with_a_hole": [{"atom": "Si193", "which": "1.2 Å from the defect's centre", "place": "5.0 Å into the amorphous SiO₂ from interface 2", "bonds_angstrom": {"O222": 1.624, "O252": 1.633, "O224": 1.646, "Si183": 2.357}, "iao_charge": 1.37, "Si 2p shift, eV": {"HSE06": -0.89, "r²SCAN": -0.94, "PBEsol": -0.83}, "parts_of_PBEsol's_shift_eV": {"initial_state": -0.4, "final_state": -0.43}, "change_eV": {"HSE06": -0.74, "r²SCAN": -0.79, "PBEsol": -0.69}, "parts_of_PBEsol's_change_eV": {"initial_state": -0.26, "final_state": -0.43}, "size_check_eV": -0.01}, {"atom": "Si183", "which": "1.5 Å from the defect's centre", "place": "4.3 Å into the amorphous SiO₂ from interface 2", "bonds_angstrom": {"O210": 1.632, "O236": 1.645, "O249": 1.647, "Si193": 2.357}, "iao_charge": 1.39, "Si 2p shift, eV": {"HSE06": -0.83, "r²SCAN": -0.89, "PBEsol": -0.78}, "parts_of_PBEsol's_shift_eV": {"initial_state": -0.28, "final_state": -0.5}, "change_eV": {"HSE06": -0.71, "r²SCAN": -0.77, "PBEsol": -0.66}, "parts_of_PBEsol's_change_eV": {"initial_state": -0.29, "final_state": -0.37}, "size_check_eV": -0.01}, {"atom": "O252", "which": "2.1 Å from the defect's centre", "place": "4.7 Å into the amorphous SiO₂ from interface 2", "bonds_angstrom": {"Si193": 1.633, "Si202": 1.633}, "bond_angles_degrees": [139], "iao_charge": -0.91, "O 1s shift, eV": {"HSE06": -0.24, "r²SCAN": -0.24, "PBEsol": -0.23}, "parts_of_PBEsol's_shift_eV": {"initial_state": 0.07, "final_state": -0.3}, "change_eV": {"HSE06": -0.17, "r²SCAN": -0.16, "PBEsol": -0.17}, "parts_of_PBEsol's_change_eV": {"initial_state": 0.09, "final_state": -0.26}, "size_check_eV": -0.03}], "near_atoms_angstrom": {"Si193": [-0.6, 0.49, -0.85], "Si183": [1.06, -1.04, -0.18], "O252": [-0.16, 2.03, -0.54], "O222": [-2.12, 0.27, -0.33], "O249": [1.45, -1.44, 1.37], "O224": [-0.69, 0.17, -2.47], "O236": [2.33, -0.42, -1.03], "O210": [0.53, -2.45, -0.8], "O216": [-0.08, -0.18, 2.79], "Si179": [0.56, -1.69, 2.71], "Si202": [1.14, 3.0, -0.73], "Si205": [0.17, 1.36, 3.22], "O234": [2.1, 2.18, -1.76], "Si190": [2.89, 0.78, -1.99], "Si187": [-3.54, -0.43, -0.64], "Si199": [-0.72, -3.25, -1.45], "O158": [3.23, 1.11, 1.33]}, "PBEsol's initial-state changes of the near atoms' lines, with no hole, eV": {"Si193 2p": -0.26, "Si183 2p": -0.29, "O252 1s": 0.09, "O222 1s": 0.0, "O249 1s": 0.04, "O224 1s": -0.06, "O236 1s": -0.01, "O210 1s": 0.03, "O216 1s": 0.1, "Si179 2p": 0.06, "Si202 2p": -0.04, "Si205 2p": 0.05, "O234 1s": -0.04, "Si190 2p": -0.03, "Si187 2p": 0.0, "Si199 2p": 0.01, "O158 1s": 0.01}}], "agreement_of_the_functionals_on_the_changes": {"margin": 0.1, "all methods": {"on_each_atom's_sign": {"agree": 4, "disagree": 0}, "on_each_pair's_order": {"agree": 5, "disagree": 0, "too_close_to_tell": 1}}, "r²SCAN against HSE06": {"on_each_atom's_sign": {"agree": 4, "disagree": 0}, "on_each_pair's_order": {"agree": 5, "disagree": 0, "too_close_to_tell": 1}, "mean_difference": -0.03, "mean_absolute_difference_as_percent_of_the_mean_size": 3.0, "mean_absolute_difference_in_changes_between_atoms_as_percent_of_their_mean_size": 2.1}, "PBEsol against HSE06": {"on_each_atom's_sign": {"agree": 3, "disagree": 0}, "on_each_pair's_order": {"agree": 2, "disagree": 0, "too_close_to_tell": 1}, "mean_difference": 0.0333, "mean_absolute_difference_as_percent_of_the_mean_size": 6.2, "mean_absolute_difference_in_changes_between_atoms_as_percent_of_their_mean_size": 8.8}}, "median minutes for one hole on 32 CPUs, with each functional starting from the last one's orbitals": {"PBEsol": 6.6, "r²SCAN": 5.9, "HSE06": 53.5}, "run_times": ["single points of the ground state in VASP, in PBEsol, then r²SCAN, then HSE06, 3 runs (265 to 266 atoms): 3,924 to 5,557 s each on 32 vCPUs (AMD EPYC, Intel Xeon).", "single points with a core hole in VASP, in PBEsol, then r²SCAN, then HSE06, 14 runs (265 to 266 atoms): 2,601 to 10,755 s each on 32 vCPUs (AMD EPYC, Intel Xeon).", "single points with a core hole in VASP, in PBEsol, then r²SCAN, 2 runs (265 atoms): 1,572 to 2,000 s each on 32 vCPUs (Intel Xeon).", "single points with a core hole and no empty bands in VASP, from PBEsol's ground state, in PBEsol, then r²SCAN (265 atoms): 1,167 s on 32 vCPUs (Intel Xeon)."]}